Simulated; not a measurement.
{"formula": "CaAg2GaF8", "space_group": "P2/m", "property": "band gap and magnetic moments under pressure", "method": {"name": "r²SCAN, from cells of slightly less and more volume with the shape and atoms relaxed, at 0 K", "program": "dft", "known_error": "In our tests of r²SCAN on nine mostly stiff crystals without moments, the gap's dE/d ln V was on average 1.0 eV from the measured one and its dE/dP 7 meV per GPa, though a soft crystal's error per GPa can be many times that, and those tests say nothing of a magnet's slopes."}, "notes": ["The remaining notes are on the crystal's structure and ground state.", "r²SCAN can choose the wrong magnetic order, or give one to a crystal that really has none."], "caution": "The crystal's structure or ground state is in some doubt; see the notes after the results.", "structure": {"cell": {"a": 4.952, "b": 6.7, "c": 5.233, "beta": 94.07}, "sites": [["Ag", "2i", 0, 0.2645, 0], ["Ca", "1g", 0.5, 0, 0.5], ["Ga", "1h", 0.5, 0.5, 0.5], ["F", "2m", 0.1347, 0, 0.2265], ["F", "2n", 0.1801, 0.5, 0.2725], ["F", "4o", 0.3631, 0.2888, 0.6954]], "relaxed_in": "r²SCAN", "starting_structure": "a calculated one from the Alexandria database"}, "values": {"gap_slope_with_pressure_meV_per_GPa": null, "gap_slope_with_log_volume_eV": null, "least_direct_gap_slope_with_log_volume_eV": null, "log_moment_slope_with_log_volume": null, "hydrostatic_bulk_modulus_GPa": null}, "ground_state": {"method": "r²SCAN", "program": "dft", "energy_above_hull_meV_per_atom": 55, "band_gap_eV": 0.45, "magnetic_order": "ferromagnetic", "kind_of_order_is_decided_in_this_method": false}, "notes_on_the_results": {"notes": ["Under pressure the structure rearranges, with atoms moving by up to 0.14 Å, so the numbers that follow may be far off, and don't count as results. With 2% less and more volume (steps of 0.02 in ln V), and the shape and atoms relaxed, in the same magnetic order, the pressure changes by +0.38 and −0.34 GPa, which is a bulk modulus of 18.0 GPa. Each 1% of volume changes a by 1.27%, b by −0.03% and c by −0.27%, and the angles too. The r²SCAN gap changes by −15 meV when squeezed and by +5 meV when stretched. Those make no single slope, as the top of the valence bands moves to another k-point when squeezed. The squeezed side alone gives a dE/d ln V of 0.73 eV and the stretched side 0.27, and neither counts as a result. The least direct gap changes by +3 meV when squeezed and by −10 meV when stretched, so its dE/d ln V is −0.31 eV and its dE/dP is 17.2 meV per GPa. The integral of the spin density's size, which is 0.09 μB per atom, changes by +0.01% when squeezed and by −0.03% when stretched, so d ln m/d ln V is −0.01. The net moment doesn't change.", "The remaining notes are on the crystal's structure and ground state.", "The magnetic order is undecided, since the lowest states are too close to rank with confidence.", "Without a U, the gap in r²SCAN of a compound with moments on an open d shell can be several times too narrow."]}, "run_times": {"this_property": ["r²SCAN relaxation in a fixed cell, 9 runs (12 atoms, 224 k-points, spin-polarised): from 15 s (1 step) to 34 s (5 steps) on 16 vCPUs (AMD EPYC), summing to 4.0 min.", "r²SCAN single point with band energies, 3 runs (12 atoms, 224 k-points, spin-polarised): from 15 s to 18 s (both of those: bands at 68 k-points) on 16 vCPUs (AMD EPYC), summing to 49 s.", "Together these used 78 vCPU-minutes."]}}